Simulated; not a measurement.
{"subject": "Diffusion of one Ti adatom on one layer of pseudomorphic Ti on Ta(110)", "series": ["Adatoms on one layer of pseudomorphic Ti on Ta(110), in which the adatom changes", "Ti adatoms on Ta(110), with a pseudomorphic cap beneath them, in which the cap changes"], "substrate": "The cell has Ta₄₈Ti₁₆ and one adatom, in 11.37 × 11.37 Å at 109°, and is 22.4 Å high. It was cut from the bcc crystal (a = 3.281 Å in PBEsol), with close-packed rows along x, and its lowest 32 atoms are held. The added element's arrangement is a chosen model, begun on the sites that continue the metal's own stacking, and wasn't compared with others, such as mixed, clustered or misfitted ones. In PBEsol the slab's moments of over 0.3 μB are all parallel. The clean slab was relaxed in each semilocal method, also from one random shake, which found nothing lower by over 0.02 eV. No other reconstruction was tried, whatever the real face does.", "method": {"PBEsol": "Plane-wave PAW in the DFT code, with a cutoff of 420 eV (the middle of a smooth one), 3 × 3 k-points centred on Γ, Gaussian smearing of 0.15 eV extrapolated to zero, and a dipole correction. Spin is collinear, with a free moment. Each site and saddle is converged to 0.03 eV/Å on DFT's own forces, and each saddle's DFT curvature along its path is negative or nearly zero, unless a doubt says otherwise. Forces had an SCF tolerance of 1e-6 eV an atom, which is looser than the default. Each energy had the default, and the program's search for lower electronic states. In a magnetic slab that search keeps the order of the slab's moments.", "r²SCAN+rVV10": "Converged in the same way at its own lattice constant (+0.4%), with a cutoff of 450 eV. PBEsol's points didn't give its barriers, so it had a search of its own, from those paths.", "RPBE": "Converged in the same way at its own lattice constant (+1.8%), with a cutoff of 420 eV. Its points began at PBEsol's, and it had no search of its own for other sites or paths.", "search": "The learned potential PET-MAD-S v1.6.0 and then PET-OMAD-S v1.0.0, corrected to this case's 19 PBEsol points, proposed the structures. From 6 unlike places it found 1 site and traced 3 paths between sites, and 1 exchange with one surface atom, of which DFT followed the lowest if it came within about 0.6 eV of the hops. Every energy here is DFT's, but which sites a saddle joins, and the stability of each point in other directions, rest on that corrected potential. An exchange that DFT didn't follow can still end far below the adatom's lowest site.", "left_out": "The energies have no zero-point or thermal part, and no spin–orbit coupling. The cell is neutral, and the surface has no defects but those named."}, "known_errors": ["No measurement on a strained, capped, alloyed or partly covered metal was compared. Against 87 measured barriers on flat faces, mostly of metals, r²SCAN+rVV10's median error is 26% (0.08 eV), more often too high than too low, which misses our mark of 20%. Between cases that share an adatom or a substrate and differ by over 0.1 eV, it has the right order in 169 of 186 pairs, with a mean error of 47% of the mean difference. The measurements have errors too, and those of different laboratories sometimes differ severalfold. On the 67 that all three have, the median errors are 25% in r²SCAN+rVV10, 26% in PBEsol and 19% in RPBE.", "Against 26 measured adsorption energies of metal atoms, nearly all on metals, r²SCAN+rVV10's median error is 26% (0.53 eV; always guessing the measured median gives 15%), and it binds too strongly in 21. That misses our mark of 10%.", "A harder search from other starts, begun on another potential, was made for 24 random cases of this sort. It changed none of 31 barriers by over 0.03 eV, and 2 more had a value in only one of the searches. Rearranged structures are only met by chance, and it met one over 0.1 eV below the usual search's lowest in 1 of those cases. In one its lowest site was 1.6 eV (20%) higher.", "In 15 random cases on flat metals, two more layers with a finer k-mesh and more vacuum changed barriers by a mean of 0.01 eV (2% of their mean size) and at most 0.03 eV, and adsorption energies by a mean of 0.04 eV (1% or less of their mean size) and at most 0.14 eV. In 1 case the larger cell gave no barrier. In one more the two cells' lowest sites were unlike structures, 2.8 eV apart.", "In 11 random cases on flat metals, a wider cell changed barriers by a mean of 0.01 eV (3% of their mean size) and at most 0.07 eV, and adsorption energies by a mean of 0.04 eV (1% of their mean size) and at most 0.11 eV. In one more the two cells' lowest sites were unlike structures, 1.1 eV apart."], "meanings": "An adsorption energy is from the clean slab and the free atom, and is negative where the atom binds. A barrier for hopping is the highest saddle on the lowest route that was found from the adatom's lowest site to a copy of it, less that site's energy. A structure counts as rearranged, and not as a site, if an atom of the slab has left its place, or if the adatom lies over 2 Å below where it would touch the slab from above (by covalent radii).", "energies_eV": {"barrier for hopping, in the easiest direction": {"PBEsol": 0.126, "r²SCAN+rVV10": 0.159, "RPBE": 0.048}, "adsorption energy": {"PBEsol": -4.673, "r²SCAN+rVV10": -3.702, "RPBE": -3.624}}, "agreement_between_methods": ["The barrier for hopping spans 0.111 eV among these 3 methods, or 100% of their mean size.", "The adsorption energy spans 1.049 eV among these 3 methods, or 26% of their mean size.", "They agree on the sign of each energy that more than one of them gives."], "rates_per_second": {"about": "At 25, 100, 250 and 400 °C, for crossing one copy of that saddle from the site that its barrier counts from, by transition-state theory with no tunnelling or recrossing. Every method takes PBEsol's prefactors, which treat the adatom alone, on a held slab, as a quantum harmonic oscillator. The prefactors haven't been checked against measurements, and an error of 0.1 eV in a barrier changes a rate 49-fold at 25 °C and 5.6-fold at 400 °C.", "hopping, in the easiest direction": {"prefactor": "2.6e12, 2.6e12, 2.6e12, 2.6e12 (from vibrations of 2.2, 2.4 and 5.6 THz at the site, and 2.1 and 5.4 THz across the saddle)", "note": "The barrier is under 3 kT from 25 °C in RPBE, and from 250 °C in PBEsol, and from 400 °C in r²SCAN+rVV10. The motion is then no longer by separate hops, and the rate is only a scale.", "PBEsol": "1.9e10, 5.2e10, 1.6e11, 2.9e11", "r²SCAN+rVV10": "5.3e9, 1.8e10, 7.6e10, 1.7e11", "RPBE": "4.0e11, 5.8e11, 8.9e11, 1.1e12", "fastest_over_slowest": "75, 32, 12, 6.8"}}, "routes_in_PBEsol": {"barrier for hopping, in the easiest direction": "Routes of this height span the whole plane. On the corrected potential one of them has 2 moves, of 1.2 and 2.4 Å, and advances by (-2.8, 0.0) Å."}, "sites_and_saddles_in_PBEsol": {"lowest site": {"place": "0.6 Å from the site atop an atom", "nearest_neighbours_A": "1 Ti at 2.12", "height_over_the_clean_slab's_outermost_atom_A": 1.85, "most_displaced_atom_of_the_slab": "Ti, by 0.32 Å", "adatom's_Bader_charge_e": -0.12, "adatom's_Hirshfeld_moment_muB_along_the_top_layer's": -0.42, "change_in_the_work_function_eV": -0.19, "atoms_around_the_adatom_A": "Ti 0.00 0.00 0.00; Ti 0.32 0.45 -2.04; Ti -1.37 -1.93 -1.80; Ti -2.44 0.64 -1.76; Ti 1.42 -2.09 -1.76; Ti -0.69 3.03 -1.75; Ti 3.08 0.36 -1.75"}, "saddle of the hop": {"energy_over_the_lowest_site_eV": 0.126, "place": "a short bridge", "nearest_neighbours_A": "1 Ti at 2.47, 1 Ti at 2.49", "height_over_the_clean_slab's_outermost_atom_A": 1.96, "most_displaced_atom_of_the_slab": "Ti, by 0.29 Å", "adatom's_Bader_charge_e": -0.13, "adatom's_Hirshfeld_moment_muB_along_the_top_layer's": -1.16, "change_in_the_work_function_eV": -0.21, "adatom's_rough_share_of_the_motion_along_the_path": 0.89, "atoms_around_the_adatom_A": "Ti 0.00 0.00 0.00; Ti 1.42 -0.11 -2.02; Ti -1.45 0.18 -2.02; Ti -0.42 -2.38 -1.88; Ti 0.38 2.44 -1.87; Ti 2.36 -2.76 -1.88; Ti -2.41 2.83 -1.89"}}, "in_the_other_searches": {"r²SCAN+rVV10": {"lowest site": {"place": "the site atop an atom", "nearest_neighbours_A": "1 Ti at 2.31", "size_of_the_adatom's_moment_muB": 1.77}, "saddle of the easiest hop": {"place": "a short bridge", "nearest_neighbours_A": "2 Ti at 2.62", "size_of_the_adatom's_moment_muB": 1.97}}}, "clean_surface": {"work_function_eV": {"PBEsol": 4.09, "r²SCAN+rVV10": 3.98, "RPBE": 3.82}, "top_layer's_d_band_centre_from_the_Fermi_level_eV": {"PBEsol": {"Ti": 1.25}}, "largest_Hirshfeld_moment_of_an_atom_muB": {"PBEsol": 0.93, "r²SCAN+rVV10": 1.57, "RPBE": 1.26}}, "free_atom": {"moment_muB": {"PBEsol": 4.0, "r²SCAN+rVV10": 4.0, "RPBE": 3.7}, "note": "Each is that method's lowest state, while the real atom has 2 unpaired electrons (by ASE's table)."}, "notes_on_the_results": {"doubts": ["The methods give the adatom unlike spins at its lowest site, with 0.4 μB in PBEsol, 1.8 μB in r²SCAN+rVV10 and 1.3 μB in RPBE."]}, "run_times": ["r²SCAN+rVV10 relaxation of a bulk metal in the DFT code (1 atoms): 12 s on 8 vCPUs (AMD EPYC).", "r²SCAN+rVV10 relaxation of a clean slab (64 atoms): 2,351 s on 16 vCPUs (AMD EPYC).", "PBEsol relaxation of a bulk metal in the DFT code (1 atoms): 8 s on 8 vCPUs (AMD EPYC).", "PBEsol relaxation of a clean slab, 2 runs (64 atoms): 83 to 678 s each on 16 vCPUs (AMD EPYC).", "search for sites and paths on the learned potential PET-MAD-S v1.6.0 (65 atoms): 219 s on 8 vCPUs (AMD EPYC).", "PBEsol single points that steer the search in the DFT code, 4 runs (65 atoms): 618 to 4,214 s each on 16 vCPUs (AMD EPYC, Intel Xeon, Intel Xeon Platinum 8259CL).", "search for sites and paths on the learned potential PET-OMAD-S v1.0.0, corrected to the DFT points so far, 6 runs (65 atoms): 81 to 216 s each on 8 vCPUs (AMD EPYC, Intel Xeon).", "PBEsol points that settle a minimum, and its search for lower states, in the DFT code (65 atoms): 2,603 s on 16 vCPUs (AMD EPYC 9755).", "PBEsol points that settle a saddle, and its search for lower states, in the DFT code, 3 runs (65 atoms): 1,674 to 2,807 s each on 16 vCPUs (AMD EPYC, Intel Xeon, Intel Xeon 6975P-C).", "PBEsol single point of a clean slab, with the search for lower states, in the DFT code (64 atoms): 711 s on 16 vCPUs (AMD EPYC).", "PBEsol states of a free atom in the DFT code (1 atoms): 24 s on 8 vCPUs (AMD EPYC).", "PBEsol single points for the adatom's vibrations in the DFT code, 2 runs (65 atoms): 1,138 to 1,491 s each on 16 vCPUs (Intel Xeon 6975P-C, Intel Xeon Platinum 8488C).", "r²SCAN+rVV10 single point of a clean slab, with the search for lower states, in the DFT code (64 atoms): 1,164 s on 16 vCPUs (Intel Xeon).", "r²SCAN+rVV10 states of a free atom in the DFT code (1 atoms): 146 s on 8 vCPUs (AMD EPYC).", "r²SCAN+rVV10 points that settle a minimum, and its search for lower states, in the DFT code (65 atoms): 98 s on one H100.", "r²SCAN+rVV10 points that settle a saddle, and its search for lower states, in the DFT code, 2 runs (65 atoms): 1,451 to 4,802 s each on 16 vCPUs (AMD EPYC, Intel Xeon 6975P-C).", "r²SCAN+rVV10 single points that steer the search in the DFT code (65 atoms): 44 s on one H100.", "RPBE relaxation of a bulk metal in the DFT code (1 atoms): 9 s on 8 vCPUs (AMD EPYC).", "RPBE relaxation of a clean slab, 2 runs (64 atoms): 87 to 438 s each on 16 vCPUs (AMD EPYC).", "RPBE single point of a clean slab, with the search for lower states, in the DFT code (64 atoms): 516 s on 16 vCPUs (Intel Xeon).", "RPBE states of a free atom in the DFT code (1 atoms): 65 s on 8 vCPUs (AMD EPYC).", "RPBE points that settle a minimum, and its search for lower states, in the DFT code (65 atoms): 1,170 s on 16 vCPUs (Intel Xeon).", "RPBE points that settle a saddle, and its search for lower states, in the DFT code, 2 runs (65 atoms): 1,421 to 1,569 s each on 16 vCPUs (AMD EPYC, Intel Xeon 6975P-C)."]}